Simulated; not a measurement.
{"formula": "N2H9InP2O8", "space_group": "Fdd2", "property": "vacancy", "of": {"defect": "H vacancy", "site": ["H", "8a", 0, 0, 0.7196], "charge": 0}, "method": {"name": "r²SCAN supercell, relaxed in a fixed cell", "program": "dft", "known_error": "In 25 pure metals the vacancy's energy was 0.3 eV from the measured one on average and up to 1.1 eV off, and five vacancies other than O's in compounds with a gap were 0.2 to 1.1 eV too low; no alloy or metallic compound was checked, and of magnetic compounds only two oxides, whose O vacancies were 0.3 and 0.9 eV too high."}, "notes": ["It is in a supercell of 132 atoms that repeats every 9.8 Å.", "In the compound the chemical potential of H is at most its element's, and wherever it is lower, the vacancy costs less by as much.", "Only the neutral defect was calculated, though in a crystal with a gap a charged one may cost less.", "An element's sites are numbered in the order in which the structure lists them.", "The remaining notes are on the crystal's structure and ground state.", "The gap in r²SCAN is typically 20 to 30% too narrow, by our tests."], "structure": {"cell": {"a": 9.055, "b": 17.662, "c": 9.842}, "sites": [["N", "16b", 0.0759, 0.101, 0], ["H", "8a", 0, 0, 0.7196], ["H", "16b", 0.0233, 0.3743, 0.5242], ["H", "16b", 0.0739, 0.0763, 0.905], ["H", "16b", 0.1606, 0.1395, -0.0059], ["H", "16b", 0.1474, 0.3107, 0.3232], ["In", "8a", 0, 0, 0.3567], ["P", "16b", 0.0339, 0.2989, 0.8758], ["O", "16b", 0.019, 0.1218, 0.3393], ["O", "16b", 0.0775, 0.2522, 0.751], ["O", "16b", 0.0806, 0.0538, 0.7248], ["O", "16b", 0.0905, 0.247, 0.4444]], "relaxed_in": "r²SCAN", "starting_structure": "a calculated one from the Materials Project"}, "values": {"formation_energy_with_its_atom_put_in_its_element_eV": 2.69, "the_same_with_no_atom_moved_eV": 2.79, "element_as": "H₂ molecules", "change_of_net_moment_muB": 1.0}, "ground_state": {"method": "r²SCAN", "program": "dft", "energy_above_hull_meV_per_atom": 0, "magnetic_order": "none"}, "notes_on_the_results": {"notes": ["Of the sites that DFT relaxed, the cheapest is H1.", "Relaxing moves the nearest atoms: 2 O by 0.01 Å outwards. The distances that shorten by 0.4 Å or more, to under 3.6 Å, are 2 H–O from 3.07 to 2.57 Å, 2 H–O from 3.83 to 3.12 Å and 4 H–O from 3.66 to 3.21 Å. Further out, 2 H move by 0.7 Å.", "The crystal's gap in r²SCAN is 4.78 eV, and the vacancy leaves 1.0 empty states in it, about 0.8 eV above the valence band.", "The vacancy is set against the supercell relaxed without it, which lies 0.09 eV under the undistorted crystal. A learned potential (PET-OMat) gave DFT its first guesses, and found no other low minimum by pushing the atoms around this vacancy. Also relaxed: H1 from the undistorted crystal, 0.04 eV higher (its largest move is H's 0.17 Å); H2 from a pushed guess, 0.11 eV higher (its largest move is H's 1.99 Å); H3, 0.12 eV higher (its largest move is H's 1.31 Å); H4, 0.12 eV higher; H5 from its first guess, 0.21 eV higher; H5 from the undistorted crystal, 0.27 eV higher."]}, "run_times": {"this_property": ["The learned potential PET-OMat, relaxations of a supercell with a vacancy (131 atoms, 5 defect positions): 10 min on 16 vCPUs (Intel Xeon).", "r²SCAN relaxation in a fixed cell, 25 runs (9 k-points): from 38 s (132 atoms, 8 steps) to 6.3 min (131 atoms, spin-polarised, 17 steps) on 16 vCPUs, summing to 48 min.", "r²SCAN single point, 35 runs: from 24 s (132 atoms, 12 k-points) to 77 s (131 atoms, 9 k-points, spin-polarised) on 16 vCPUs, summing to 28 min.", "r²SCAN single point, 2 runs (44 atoms): 17 s (3×3×3 k-mesh) and 39 s (36 k-points) on 4 vCPUs.", "Together these used 23 vCPU-hours.", "Its runs, timed or not, include those on the perfect crystal, but not any shared ones behind its element's energy."]}}